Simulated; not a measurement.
{"formula": "Ca2NiAl4Si2", "space_group": "I4/mmm", "property": "plasma frequency and Fermi velocity", "method": {"name": "r²SCAN", "program": "The DFT code and BoltzTraP2 26.3.1", "known_error": "In our tests on 28 metals, its plasma frequencies missed the measured ones by 13% in the median and were mostly too high, most of all in the magnets Fe and FeSn, at 1.7 and 2.6 times the measured."}, "notes": ["BoltzTraP2 interpolated the bands from 5808 irreducible k-points. The sums over the Fermi surface are at 300 K, without spin–orbit coupling. The plasma frequency is Drude's, unscreened. All electrons are taken to have one mean free path λ, which isn't calculated. Correlations that make electrons heavier are left out."], "values": {"plasma_frequency_eV": 2.27, "rms_fermi_velocity_1e5_m_per_s": 3.07, "resistivity_times_mean_free_path_1e-16_ohm_m2": 36.8, "lowest_plasma_frequency_eV": 1.49, "highest_plasma_frequency_eV": 2.57, "resistivity_times_mean_free_path_along_best_axis_1e-16_ohm_m2": 31.2, "resistivity_times_mean_free_path_along_worst_axis_1e-16_ohm_m2": 57.5}, "structure": {"cell": {"a": 4.121, "c": 19.726}, "sites": [["Ca", "4e", 0, 0, 0.1872], ["Ni", "2a", 0, 0, 0], ["Al", "8g", 0, 0.5, 0.0664], ["Si", "4e", 0, 0, 0.3487]], "relaxed_in": "r²SCAN", "starting_structure": "a calculated one, made by putting other elements into a structure from the Materials Project or the Crystallography Open Database and relaxing it with the learned potential PET-OMat"}, "ground_state": {"method": "r²SCAN", "program": "dft", "energy_above_hull_meV_per_atom": 0, "magnetic_order": "none"}, "notes_on_the_results": {"notes": ["The plasma frequency is 2.57 eV in the ab plane and 1.49 along c, with a root mean square of 2.27. On their own k-mesh, these sums have 0.39 states per eV and atom at the Fermi level.", "The resistivity times λ is 31.2 × 10⁻¹⁶ Ω m² in the ab plane and 57.5 along c, with a harmonic mean of 36.8."]}, "run_times": {"this_property": ["r²SCAN single point with band energies (9 atoms, 256 k-points, bands at 60 k-points): 14 s on 4 vCPUs (AMD EPYC).", "r²SCAN single point with band energies, 12 runs (9 atoms, 256 k-points): from 8 s (bands at 157 k-points) to 29 s (bands at 1,936 k-points) on 16 vCPUs (AMD EPYC), summing to 3.3 min.", "BoltzTraP2, band interpolation and Boltzmann transport, 5 runs (9 atoms): from 3 s (5 bands, 302 irreducible k-points) to 26 s (5 bands, 2,044 irreducible k-points) on 4 vCPUs (AMD EPYC), summing to 45 s.", "BoltzTraP2, band interpolation and Boltzmann transport (9 atoms, 5 bands, 5,808 irreducible k-points): 2.6 min on 32 vCPUs (AMD EPYC).", "Together these used 2.3 vCPU-hours."]}}